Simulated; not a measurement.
{"material": "Ag₃Sn with Co on 2 of 18 Ag sites and Bi on 2 of 6 Sn sites", "family": "alloyed compounds of solder joints and wire bonds", "design": {"compound": "Ag3Sn", "pad_additive": "Co", "pad_percent": 10, "solder_additive": "Bi", "solder_percent": 30}, "method": "r²SCAN with PAW at 550 eV and 0.25 eV of Methfessel–Paxton smearing, on a k-mesh that stands for a block about 54 Å wide (80 Å for cells of up to eight atoms). The cell and atoms are relaxed within their starting symmetry, from a measured structure or a listed one that a learned potential may have relaxed. Additives sit where the learned potential PET-MAD, by relaxing candidates, finds them lowest. The elements and rivals were relaxed beforehand in the same way. Where a crystal has no moments and its bands overlap by under 0.4 eV, its gap is given too, in r²SCAN and HSE06, without spin–orbit coupling.", "check_against_measurements": {"summary": "For plain compounds the change of volume passed its check against diffraction, where differences between two missed by 1.6 percentage points (root mean square, 106 crystals), or 2.1 for those of Fe and Co (19). So did an additive's effect on it in alloys without Fe or Co, missing by 0.8 in 10 series. The heat was compared with calorimetry on 52 crystals, and on 11 additions, whose effects it missed by 3.7 kJ for each mole of atoms, against a bar of 2.5, and the energy above rivals is unchecked.", "properties": {"change of volume": {"bar": "missed, with an error in an additive's effect of 1.01 percentage points in alloys with Fe or Co, the only ones that missed, against a bar of 1 and 1.7 for predicting no change", "least_change_taken_as_resolved": "2.2 percentage points"}, "heat of reaction": {"bar": "missed, with an error in a change of 11 kJ for each mole of atoms, against a bar of 8 and 27 for predicting no change", "least_change_taken_as_resolved": "11.1 kJ/mol of atoms"}}}, "no_result": "The electrons did not reach self-consistency.", "run_times": ["search of arrangements with the learned potential PET-MAD (24 atoms): 87 s on 16 vCPUs (AMD EPYC).", "r²SCAN relaxation of the cell (24 atoms): 2,350 s on 16 vCPUs (AMD EPYC).", "r²SCAN relaxation of the cell, 2 runs (24 atoms): 4,815 to 4,984 s each on 60 vCPUs (AMD EPYC).", "r²SCAN relaxation of the cell, with no result: 6,251 s on 60 vCPUs (AMD EPYC)."]}